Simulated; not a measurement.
{"series": "Ions by the loss of X from SnMeX2, in the gas", "what_changes": "the ligand X", "about": "These values are gathered from the members' own records, and the series may have further members that aren't given here. A pair of members is compared in the methods that have both. The methods disagree on it if two put it in opposite orders, each by more than any stated margin, and it's otherwise too close to tell if one is within that margin. Signs are counted likewise. A percentage is null where the mean size is within the margin. Agreement between methods doesn't show that they're right.", "quantities": [{"quantity": "the threshold at 0 K of dissociative attachment, with the electron on what is lost, in eV", "methods_and_checks": ["A threshold is the least energy that an electron has to bring for the parts at rest, with no barrier or resonance calculated, and a negative one means that the step gives out energy. Single points in PySCF, in a triple-zeta basis with diffuse functions (quadruple zeta for CCSD(T)), on ωB97X-D3(BJ) structures, with a shared spin–orbit shift and, unless the value is vertical, zero-point energy. A member may never have been made. Each ion has the lowest form that any start reached. Other isomers weren't searched for, and may lie lower. Thresholds of attachment aren't checked against measurements."], "members": [{"member": "e⁻ + SnH2Me → SnHMe + H⁻ (X = H)", "ωB97M-V": 1.24, "PBE0-D3(BJ)": 1.41, "r²SCAN-D4": 1.43, "B2GP-PLYP-D3(BJ)": 1.39, "CCSD(T)": 1.26}, {"member": "e⁻ + SnMeF2 → SnMeF + F⁻ (X = F)", "ωB97M-V": 0.22, "PBE0-D3(BJ)": 0.32, "r²SCAN-D4": 0.49, "B2GP-PLYP-D3(BJ)": 0.15, "CCSD(T)": 0.21}, {"member": "e⁻ + SnMeCl2 → SnMeCl + Cl⁻ (X = Cl)", "ωB97M-V": -1.07, "PBE0-D3(BJ)": -0.93, "r²SCAN-D4": -0.86, "B2GP-PLYP-D3(BJ)": -1.07, "CCSD(T)": -1.08}, {"member": "e⁻ + SnMeBr2 → SnMeBr + Br⁻ (X = Br)", "ωB97M-V": -1.3, "PBE0-D3(BJ)": -1.15, "r²SCAN-D4": -1.1, "B2GP-PLYP-D3(BJ)": -1.26, "CCSD(T)": -1.33}, {"member": "e⁻ + SnMeI2 → SnMeI + I⁻ (X = I)", "ωB97M-V": -1.58, "PBE0-D3(BJ)": -1.41, "r²SCAN-D4": -1.39, "B2GP-PLYP-D3(BJ)": -1.47, "CCSD(T)": -1.6}, {"member": "e⁻ + SnMe(NH2)2 → SnMe(NH2) + NH2⁻ (X = NH2, amido)", "ωB97M-V": 0.93, "PBE0-D3(BJ)": 1.08, "r²SCAN-D4": 1.1, "B2GP-PLYP-D3(BJ)": 0.9, "CCSD(T)": 0.86}, {"member": "e⁻ + SnMe(NMe2)2 → SnMe(NMe2) + NMe2⁻ (X = NMe2, dimethylamido)", "ωB97M-V": 0.54, "PBE0-D3(BJ)": 0.62, "r²SCAN-D4": 0.62, "B2GP-PLYP-D3(BJ)": 0.55}, {"member": "e⁻ + SnMe(OH)2 → SnMe(OH) + OH⁻ (X = OH, hydroxo)", "ωB97M-V": 0.7, "PBE0-D3(BJ)": 0.83, "r²SCAN-D4": 0.9, "B2GP-PLYP-D3(BJ)": 0.63, "CCSD(T)": 0.63}, {"member": "e⁻ + SnMe(OMe)2 → SnMe(OMe) + OCH3⁻ (X = OMe, methoxo)", "ωB97M-V": 0.3, "PBE0-D3(BJ)": 0.36, "r²SCAN-D4": 0.43, "B2GP-PLYP-D3(BJ)": 0.29, "CCSD(T)": 0.32}], "agreement": {"margin": 0.05, "all methods": {"on_each_member's_sign": {"agree": 9, "disagree": 0}, "on_each_pair's_order": {"agree": 35, "disagree": 1}}, "PBE0-D3(BJ) against ωB97M-V": {"on_each_member's_sign": {"agree": 9, "disagree": 0}, "on_each_pair's_order": {"agree": 35, "disagree": 0, "too_close_to_tell": 1}, "mean_difference": 0.128, "mean_absolute_difference_as_percent_of_the_mean_size": 14.6, "mean_absolute_difference_in_changes_between_members_as_percent_of_their_mean_size": 3.8}, "r²SCAN-D4 against ωB97M-V": {"on_each_member's_sign": {"agree": 9, "disagree": 0}, "on_each_pair's_order": {"agree": 35, "disagree": 1}, "mean_difference": 0.182, "mean_absolute_difference_as_percent_of_the_mean_size": 20.8, "mean_absolute_difference_in_changes_between_members_as_percent_of_their_mean_size": 4.9}, "B2GP-PLYP-D3(BJ) against ωB97M-V": {"on_each_member's_sign": {"agree": 9, "disagree": 0}, "on_each_pair's_order": {"agree": 36, "disagree": 0}, "mean_difference": 0.0144, "mean_absolute_difference_as_percent_of_the_mean_size": 6.2, "mean_absolute_difference_in_changes_between_members_as_percent_of_their_mean_size": 7.2}, "CCSD(T) against ωB97M-V": {"on_each_member's_sign": {"agree": 8, "disagree": 0}, "on_each_pair's_order": {"agree": 28, "disagree": 0}, "mean_difference": -0.0213, "mean_absolute_difference_as_percent_of_the_mean_size": 3.4, "mean_absolute_difference_in_changes_between_members_as_percent_of_their_mean_size": 3.2}}}, {"quantity": "the threshold at 0 K of dissociative ionisation, in eV", "methods_and_checks": ["A threshold is the least energy that an electron has to bring for the parts at rest, with no barrier or resonance calculated, and a negative one means that the step gives out energy. Single points in PySCF, in a triple-zeta basis with diffuse functions (quadruple zeta for CCSD(T)), on ωB97X-D3(BJ) structures, with a shared spin–orbit shift and, unless the value is vertical, zero-point energy. A member may never have been made. Each ion has the lowest form that any start reached. Other isomers weren't searched for, and may lie lower. The check that follows covers only the members that are marked as within it. On 16 measured thresholds of dissociative ionisation (of halomethanes, three hydrides and three carbonyls), ωB97M-V is off by a mean of 0.25 eV (2.1%), which passes the limit of 3% that was set beforehand, as do its trends."], "members": [{"member": "e⁻ + SnH2Me → SnHMe⁺ (rearranged) + H + 2 e⁻ (X = H)", "note": "SnHMe⁺ has 1 stretched or broken Sn–H bond (2.51 Å) and 1 new C–H contact at a bonding distance (1.10 Å). So this value isn't comparable with an intact ion's.", "ωB97M-V": 9.14, "PBE0-D3(BJ)": 9.15, "r²SCAN-D4": 9.33, "B2GP-PLYP-D3(BJ)": 9.0, "CCSD(T)": 9.2}, {"member": "e⁻ + SnMeF2 → SnMeF⁺ + F + 2 e⁻ (X = F)", "ωB97M-V": 12.23, "PBE0-D3(BJ)": 12.11, "r²SCAN-D4": 12.27, "B2GP-PLYP-D3(BJ)": 12.14, "CCSD(T)": 12.28}, {"member": "e⁻ + SnMeCl2 → SnMeCl⁺ + Cl + 2 e⁻ (X = Cl)", "ωB97M-V": 11.06, "PBE0-D3(BJ)": 11.02, "r²SCAN-D4": 11.09, "B2GP-PLYP-D3(BJ)": 10.96, "CCSD(T)": 11.05}, {"member": "e⁻ + SnMeBr2 → SnMeBr⁺ + Br + 2 e⁻ (X = Br)", "ωB97M-V": 10.37, "PBE0-D3(BJ)": 10.43, "r²SCAN-D4": 10.49, "B2GP-PLYP-D3(BJ)": 10.38, "CCSD(T)": 10.42}, {"member": "e⁻ + SnMeI2 → SnMeI⁺ + I + 2 e⁻ (X = I)", "ωB97M-V": 9.62, "PBE0-D3(BJ)": 9.7, "r²SCAN-D4": 9.7, "B2GP-PLYP-D3(BJ)": 9.66, "CCSD(T)": 9.64}, {"member": "e⁻ + SnMe(NH2)2 → SnMe(NH2)⁺ + NH2 + 2 e⁻ (X = NH2, amido)", "ωB97M-V": 9.61, "PBE0-D3(BJ)": 9.53, "r²SCAN-D4": 9.52, "B2GP-PLYP-D3(BJ)": 9.54, "CCSD(T)": 9.66}, {"member": "e⁻ + SnMe(NMe2)2 → SnMe(NMe2)⁺ + NMe2 + 2 e⁻ (X = NMe2, dimethylamido)", "ωB97M-V": 8.51, "PBE0-D3(BJ)": 8.37, "r²SCAN-D4": 8.35, "B2GP-PLYP-D3(BJ)": 8.53}, {"member": "e⁻ + SnMe(OH)2 → SnMe(OH)⁺ + OH + 2 e⁻ (X = OH, hydroxo)", "ωB97M-V": 10.64, "PBE0-D3(BJ)": 10.52, "r²SCAN-D4": 10.59, "B2GP-PLYP-D3(BJ)": 10.57, "CCSD(T)": 10.72}, {"member": "e⁻ + SnMe(OMe)2 → SnMe(OMe)⁺ + OCH3 + 2 e⁻ (X = OMe, methoxo)", "ωB97M-V": 9.85, "PBE0-D3(BJ)": 9.69, "r²SCAN-D4": 9.71, "B2GP-PLYP-D3(BJ)": 9.82, "CCSD(T)": 10.0}], "agreement": {"margin": 0.05, "all methods": {"on_each_member's_sign": {"agree": 9, "disagree": 0}, "on_each_pair's_order": {"agree": 34, "disagree": 0, "too_close_to_tell": 2}}, "PBE0-D3(BJ) against ωB97M-V": {"on_each_member's_sign": {"agree": 9, "disagree": 0}, "on_each_pair's_order": {"agree": 34, "disagree": 0, "too_close_to_tell": 2}, "mean_difference": -0.0567, "mean_absolute_difference_as_percent_of_the_mean_size": 0.9, "mean_absolute_difference_in_changes_between_members_as_percent_of_their_mean_size": 8.1}, "r²SCAN-D4 against ωB97M-V": {"on_each_member's_sign": {"agree": 9, "disagree": 0}, "on_each_pair's_order": {"agree": 34, "disagree": 0, "too_close_to_tell": 2}, "mean_difference": 0.00222, "mean_absolute_difference_as_percent_of_the_mean_size": 1.0, "mean_absolute_difference_in_changes_between_members_as_percent_of_their_mean_size": 11.1}, "B2GP-PLYP-D3(BJ) against ωB97M-V": {"on_each_member's_sign": {"agree": 9, "disagree": 0}, "on_each_pair's_order": {"agree": 35, "disagree": 0, "too_close_to_tell": 1}, "mean_difference": -0.0478, "mean_absolute_difference_as_percent_of_the_mean_size": 0.6, "mean_absolute_difference_in_changes_between_members_as_percent_of_their_mean_size": 5.6}, "CCSD(T) against ωB97M-V": {"on_each_member's_sign": {"agree": 8, "disagree": 0}, "on_each_pair's_order": {"agree": 27, "disagree": 0, "too_close_to_tell": 1}, "mean_difference": 0.0563, "mean_absolute_difference_as_percent_of_the_mean_size": 0.6, "mean_absolute_difference_in_changes_between_members_as_percent_of_their_mean_size": 4.5}}}, {"quantity": "the threshold at 0 K of dissociative attachment, with the electron on what remains, in eV", "methods_and_checks": ["A threshold is the least energy that an electron has to bring for the parts at rest, with no barrier or resonance calculated, and a negative one means that the step gives out energy. Single points in PySCF, in a triple-zeta basis with diffuse functions (quadruple zeta for CCSD(T)), on ωB97X-D3(BJ) structures, with a shared spin–orbit shift and, unless the value is vertical, zero-point energy. A member may never have been made. Each ion has the lowest form that any start reached. Other isomers weren't searched for, and may lie lower. Thresholds of attachment aren't checked against measurements."], "members": [{"member": "e⁻ + SnH2Me → SnHMe⁻ + H (X = H)", "ωB97M-V": 1.1, "PBE0-D3(BJ)": 1.01, "r²SCAN-D4": 1.02, "B2GP-PLYP-D3(BJ)": 1.01, "CCSD(T)": 1.03}, {"member": "e⁻ + SnMeF2 → SnMeF⁻ + F (X = F)", "ωB97M-V": 2.67, "PBE0-D3(BJ)": 2.6, "r²SCAN-D4": 2.76, "B2GP-PLYP-D3(BJ)": 2.63, "CCSD(T)": 2.65}, {"member": "e⁻ + SnMeCl2 → SnMeCl⁻ + Cl (X = Cl)", "ωB97M-V": 1.34, "PBE0-D3(BJ)": 1.38, "r²SCAN-D4": 1.43, "B2GP-PLYP-D3(BJ)": 1.29, "CCSD(T)": 1.25}, {"member": "e⁻ + SnMeBr2 → SnMeBr⁻ + Br (X = Br)", "ωB97M-V": 0.67, "PBE0-D3(BJ)": 0.82, "r²SCAN-D4": 0.87, "B2GP-PLYP-D3(BJ)": 0.74, "CCSD(T)": 0.65}, {"member": "e⁻ + SnMeI2 → SnMeI⁻ + I (X = I)", "ωB97M-V": -0.04, "PBE0-D3(BJ)": 0.16, "r²SCAN-D4": 0.14, "B2GP-PLYP-D3(BJ)": 0.11, "CCSD(T)": -0.05}, {"member": "e⁻ + SnMe(NH2)2 → SnMe(NH2)⁻ + NH2 (X = NH2, amido)", "ωB97M-V": 1.28, "PBE0-D3(BJ)": 1.24, "r²SCAN-D4": 1.18, "B2GP-PLYP-D3(BJ)": 1.24, "CCSD(T)": 1.22}, {"member": "e⁻ + SnMe(NMe2)2 → SnMe(NMe2)⁻ + NMe2 (X = NMe2, dimethylamido)", "ωB97M-V": 0.57, "PBE0-D3(BJ)": 0.53, "r²SCAN-D4": 0.48, "B2GP-PLYP-D3(BJ)": 0.63}, {"member": "e⁻ + SnMe(OH)2 → SnMe(OH)⁻ + OH (X = OH, hydroxo)", "ωB97M-V": 1.82, "PBE0-D3(BJ)": 1.75, "r²SCAN-D4": 1.8, "B2GP-PLYP-D3(BJ)": 1.8, "CCSD(T)": 1.8}, {"member": "e⁻ + SnMe(OMe)2 → SnMe(OMe)⁻ + OCH3 (X = OMe, methoxo)", "ωB97M-V": 1.1, "PBE0-D3(BJ)": 1.02, "r²SCAN-D4": 1.04, "B2GP-PLYP-D3(BJ)": 1.17, "CCSD(T)": 1.18}], "agreement": {"margin": 0.05, "all methods": {"on_each_member's_sign": {"agree": 8, "disagree": 0, "too_close_to_tell": 1}, "on_each_pair's_order": {"agree": 33, "disagree": 0, "too_close_to_tell": 3}}, "PBE0-D3(BJ) against ωB97M-V": {"on_each_member's_sign": {"agree": 8, "disagree": 0, "too_close_to_tell": 1}, "on_each_pair's_order": {"agree": 35, "disagree": 0, "too_close_to_tell": 1}, "mean_difference": 0.0, "mean_absolute_difference_as_percent_of_the_mean_size": 7.4, "mean_absolute_difference_in_changes_between_members_as_percent_of_their_mean_size": 13.0}, "r²SCAN-D4 against ωB97M-V": {"on_each_member's_sign": {"agree": 8, "disagree": 0, "too_close_to_tell": 1}, "on_each_pair's_order": {"agree": 35, "disagree": 0, "too_close_to_tell": 1}, "mean_difference": 0.0233, "mean_absolute_difference_as_percent_of_the_mean_size": 8.6, "mean_absolute_difference_in_changes_between_members_as_percent_of_their_mean_size": 15.5}, "B2GP-PLYP-D3(BJ) against ωB97M-V": {"on_each_member's_sign": {"agree": 8, "disagree": 0, "too_close_to_tell": 1}, "on_each_pair's_order": {"agree": 34, "disagree": 0, "too_close_to_tell": 2}, "mean_difference": 0.0122, "mean_absolute_difference_as_percent_of_the_mean_size": 5.6, "mean_absolute_difference_in_changes_between_members_as_percent_of_their_mean_size": 10.2}, "CCSD(T) against ωB97M-V": {"on_each_member's_sign": {"agree": 7, "disagree": 0, "too_close_to_tell": 1}, "on_each_pair's_order": {"agree": 25, "disagree": 0, "too_close_to_tell": 3}, "mean_difference": -0.0263, "mean_absolute_difference_as_percent_of_the_mean_size": 3.7, "mean_absolute_difference_in_changes_between_members_as_percent_of_their_mean_size": 6.3}}}]}